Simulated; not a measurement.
{"material": "amorphous SiO₂/largely crystalline HfO₂ with an oxide layer of 50% Sr and 50% V", "family": "dipole layers between amorphous silica and largely crystalline hafnia", "design": {"dopant": "V", "codopant": "Sr", "share": 50}, "added_cations_1e14_per_cm2": {"Sr": 3.63, "V": 3.63}, "method": "Learned potentials made this structure. NEP89 quenched the two films, and PET-MAD relaxed them, and then, with every mass set to 25 u, melted the middle of the stack at 5000 K, held it at 3200 K for 4.5 ps, cooled it to 1400 K in 9 ps and then to 100 K, and relaxed it. r²SCAN at 500 eV (PAW, Γ point, dipole correction) then relaxed it for up to 12 steps, towards 0.12 eV/Å. Atoms tagged 0 stayed where the potentials put them, and those tagged 2 moved as one body. The undoped stacks' and crystalline oxides' values were calculated beforehand in the DFT code, with the same PAW files. A threshold shift is the vacuum step of a blank, which is the same stack with a layer of HfO₂, less this stack's.", "check_against_measurements": "This method missed its check: for six elements, differences between mean shifts were 0.32 V off, where 0.25 was allowed and predicting no change gives 0.44. That supports a large change's direction, and not its size. The other quantities are unchecked. Measured with Sr alone, in other stacks: the most negative of five caps of unknown dose (Kirsch et al., Applied Physics Letters, 2008), whose shifts were 0.25 to 0.6 V in size (Sivasubramani et al., VLSI Symposium 2007). No measured shift was compared for V.", "limits": "There is no silicon channel, gate metal or fixed charge, and the layer was put at the interface by hand. The potentials have no explicit long-range electrostatics. PET-MAD's energies favour large dipoles more than r²SCAN's do, so it probably exaggerates differences between layers. The slab's free faces can set its gap. The melt's height is fixed by an assumed volume for each oxide, which the added thickness mostly repeats.", "note": "This is one small glass. Its step scatters from glass to glass by 0.6 to 1.2 V, depending on the layer, so only the mean of many is a prediction. A state's shares are as the DFT code divides it among the atoms, and another division would give other shares.", "zero_of_the_shifts": "The blank only adds HfO₂ to HfO₂, which should shift nothing, yet its vacuum step lies 0.26 ± 0.05 V from that of the stack with no layer, for an unknown cause. So the zero of these shifts is unsure by about that much, and those from the blank were mostly more negative than the measured ones.", "threshold_shift_of_all_cells_V": {"mean": -0.648, "standard_error": 0.08, "cells": 126, "mean_from_the_stack_with_no_layer": -0.387}, "r2SCAN": {"vacuum_step_hafnia_less_silica_eV": -2.386, "slab_gap_eV": 1.324, "highest_filled_state_shares": {"O": 0.95, "Si": 0.03, "Hf": 0.0, "V": 0.02, "Sr": 0.0}, "lowest_empty_state_shares": {"O": 0.22, "Si": 0.0, "Hf": 0.03, "V": 0.75, "Sr": 0.0}, "threshold_shift_V": 1.119, "largest_force_left_eV_per_angstrom": 0.088, "dopants": {"Sr": {"effective_coordination_number": 5.38, "oxygen_bond_angstrom": 2.565, "share_of_its_oxygens_on_Si": 0.55, "share_of_its_oxygens_on_Hf": 0.55}, "V": {"effective_coordination_number": 4.28, "oxygen_bond_angstrom": 1.773, "share_of_its_oxygens_on_Si": 0.25, "share_of_its_oxygens_on_Hf": 0.6}}, "Si_O_Si_bridges": 42, "oxygens_on_one_Si": 12, "O_O_bonds": 0}, "structure_from_the_learned_potentials": {"cell_angstrom": [10.5, 10.5, 30.0], "elements": "O O Si O O O O O O Si Si O Si Si Si O O O Si O O O Si O O O Si Si O O Si O O O Si O Si O O Si O O O O O Si O Si O Si Si O O Si Si Si O O O O O Si O O O O Si Si O O O O Hf O O Hf Hf O O Hf O O O Hf O O O O O O O O O Hf O O O Hf Hf O O Hf O Hf O O Hf O Hf O Hf O O O Hf O Hf Hf O O O O O Hf Hf O Hf Hf Hf Hf O O O O O O Hf O O O O Hf O O O V O O O O V Sr V O Sr Sr O O O Sr O O O O V O", "tags": "0111101110000010111110111110000101101110001000100110001101101110110101012112212111112221121122221122211112222121211112222211211211111122112222221111111111111111111111", "positions_angstrom": [[4.499, 5.243, 8.285], [2.176, 2.808, 9.782], [2.567, 3.747, 11.035], [7.081, 2.321, 16.514], [3.679, 9.812, 9.888], [5.368, 9.921, 8.115], [1.186, 4.462, 11.448], [8.648, 0.597, 11.011], [10.331, 7.282, 9.721], [0.792, 3.009, 8.936], [7.914, 2.068, 6.662], [8.447, 5.785, 8.795], [2.76, 0.124, 5.921], [0.438, 2.083, 6.151], [8.947, 6.516, 10.133], [2.792, 8.955, 5.508], [0.43, 1.674, 12.113], [5.841, 7.128, 12.674], [1.248, 7.439, 10.527], [9.355, 5.572, 11.397], [2.67, 0.382, 12.183], [0.823, 3.657, 5.766], [6.18, 7.774, 11.237], [6.178, 1.131, 10.1], [4.111, 6.652, 14.797], [8.586, 2.997, 11.949], [1.894, 1.618, 12.876], [3.788, 9.513, 8.309], [1.086, 4.467, 8.217], [6.609, 2.054, 5.656], [2.963, 7.455, 6.339], [3.74, 8.53, 12.186], [4.731, 3.863, 6.031], [6.58, 3.885, 13.435], [4.005, 6.006, 9.692], [4.02, 1.155, 5.503], [1.934, 8.891, 15.936], [1.043, 6.891, 12.039], [8.353, 8.941, 14.597], [8.201, 5.135, 7.338], [9.337, 1.757, 5.908], [6.716, 5.608, 6.769], [1.87, 1.732, 14.444], [8.079, 3.522, 7.366], [2.84, 0.066, 7.54], [6.01, 0.874, 8.531], [3.826, 4.757, 10.78], [5.057, 2.26, 6.189], [9.622, 5.495, 6.568], [9.587, 1.942, 11.243], [7.522, 2.643, 13.137], [3.342, 8.028, 7.816], [1.396, 0.926, 5.461], [5.08, 5.308, 6.756], [2.912, 9.586, 11.294], [0.259, 5.489, 12.288], [7.493, 1.018, 7.852], [1.497, 9.007, 10.733], [2.925, 2.877, 12.357], [1.676, 6.366, 6.355], [2.496, 6.666, 9.788], [8.586, 2.109, 15.951], [10.011, 2.69, 9.851], [4.261, 6.503, 5.958], [5.149, 7.095, 10.117], [6.432, 9.4, 11.325], [0.707, 5.04, 6.705], [7.021, 0.413, 11.304], [0.707, 1.94, 7.733], [10.362, 5.285, 13.79], [5.08, 1.998, 7.802], [6.736, 1.272, 12.662], [9.052, 4.677, 23.0], [5.435, 10.101, 20.884], [2.132, 10.119, 20.795], [3.801, 2.09, 24.106], [7.301, 2.091, 24.108], [0.392, 8.586, 15.453], [5.55, 6.039, 24.48], [1.796, 8.724, 18.801], [2.172, 4.854, 20.871], [1.914, 7.422, 20.5], [8.319, 5.986, 15.827], [6.128, 2.547, 18.185], [0.297, 8.813, 22.724], [9.054, 3.234, 24.53], [3.8, 8.812, 22.721], [5.104, 2.122, 20.364], [7.136, 4.521, 18.612], [3.805, 6.091, 22.522], [3.762, 8.312, 19.186], [6.267, 0.52, 18.467], [7.295, 8.811, 22.722], [9.045, 9.925, 23.007], [7.299, 6.092, 22.522], [9.046, 0.791, 24.48], [3.708, 5.572, 18.868], [0.421, 6.068, 20.28], [5.548, 9.929, 23.01], [7.305, 3.562, 22.714], [2.05, 3.232, 24.523], [0.429, 0.759, 20.434], [5.354, 4.856, 20.842], [6.976, 6.128, 17.125], [9.049, 4.847, 20.757], [0.301, 6.093, 22.52], [5.553, 4.679, 22.999], [5.549, 0.794, 24.486], [0.298, 7.336, 24.11], [9.085, 0.162, 21.002], [3.799, 7.337, 24.11], [2.531, 2.079, 20.372], [9.045, 8.48, 24.534], [0.011, 9.734, 19.174], [9.295, 3.593, 18.794], [1.879, 10.03, 17.106], [7.193, 5.825, 20.352], [0.299, 2.089, 24.104], [2.048, 6.037, 24.476], [3.803, 3.561, 22.712], [2.049, 0.79, 24.477], [0.297, 0.842, 22.521], [9.401, 7.605, 20.684], [7.234, 0.618, 20.384], [7.295, 7.336, 24.111], [0.102, 2.181, 19.17], [3.742, 5.965, 16.765], [2.048, 9.924, 23.005], [5.602, 9.037, 18.822], [3.857, 6.738, 20.472], [9.268, 0.634, 16.19], [8.095, 6.769, 18.802], [5.469, 5.004, 16.457], [3.853, 0.214, 18.922], [3.807, 0.842, 22.523], [2.049, 8.48, 24.533], [3.733, 3.718, 19.954], [7.788, 2.319, 19.543], [7.296, 0.842, 22.524], [0.301, 3.562, 22.71], [5.546, 8.483, 24.539], [2.053, 4.676, 22.999], [9.049, 6.039, 24.478], [5.552, 3.236, 24.525], [2.521, 4.648, 16.131], [3.802, 0.822, 20.442], [7.695, 7.323, 10.751], [5.838, 7.37, 20.242], [8.744, 8.567, 17.202], [7.658, 9.248, 19.487], [4.359, 8.157, 13.882], [1.741, 2.19, 16.705], [9.289, 9.368, 15.816], [5.494, 9.054, 14.501], [0.23, 5.862, 16.123], [4.338, 4.308, 13.96], [8.535, 2.331, 14.375], [0.263, 4.885, 18.674], [2.332, 7.588, 16.924], [7.893, 6.023, 13.5], [9.534, 3.169, 16.794], [2.9, 9.009, 14.69], [4.177, 3.037, 18.136], [0.238, 7.392, 18.568], [9.157, 8.32, 19.165], [5.732, 7.724, 17.348]]}, "structure_after_r2SCAN": {"cell_angstrom": [10.5, 10.5, 30.0], "elements": "O O Si O O O O O O Si Si O Si Si Si O O O Si O O O Si O O O Si Si O O Si O O O Si O Si O O Si O O O O O Si O Si O Si Si O O Si Si Si O O O O O Si O O O O Si Si O O O O Hf O O Hf Hf O O Hf O O O Hf O O O O O O O O O Hf O O O Hf Hf O O Hf O Hf O O Hf O Hf O Hf O O O Hf O Hf Hf O O O O O Hf Hf O Hf Hf Hf Hf O O O O O O Hf O O O O Hf O O O V O O O O V Sr V O Sr Sr O O O Sr O O O O V O", "tags": "0111101110000010111110111110000101101110001000100110001101101110110101012112212111112221121122221122211112222121211112222211211211111122112222221111111111111111111111", "positions_angstrom": [[4.499, 5.243, 8.285], [2.204, 2.744, 9.713], [2.636, 3.623, 10.988], [6.969, 1.536, 16.406], [3.687, 9.717, 9.911], [5.368, 9.921, 8.115], [1.267, 4.321, 11.45], [8.67, 0.487, 10.936], [10.366, 7.194, 9.766], [0.792, 3.009, 8.936], [7.914, 2.068, 6.662], [8.447, 5.785, 8.795], [2.76, 0.124, 5.921], [0.438, 2.083, 6.151], [8.996, 6.407, 10.156], [2.792, 8.955, 5.508], [0.458, 1.495, 12.068], [5.89, 7.005, 12.693], [1.281, 7.326, 10.574], [9.422, 5.376, 11.345], [2.733, 0.18, 12.255], [0.823, 3.657, 5.766], [6.23, 7.642, 11.246], [6.183, 1.076, 10.108], [4.136, 6.167, 14.734], [8.6, 2.816, 12.006], [1.924, 1.448, 12.81], [3.788, 9.513, 8.309], [1.086, 4.467, 8.217], [6.609, 2.054, 5.656], [2.963, 7.455, 6.339], [3.796, 8.328, 12.203], [4.731, 3.863, 6.031], [6.563, 3.552, 13.514], [4.039, 5.921, 9.717], [4.02, 1.155, 5.503], [1.868, 8.32, 15.868], [1.049, 6.741, 12.071], [8.271, 8.068, 14.532], [8.201, 5.135, 7.338], [9.337, 1.757, 5.908], [6.716, 5.608, 6.769], [1.963, 1.615, 14.386], [8.079, 3.522, 7.366], [2.84, 0.066, 7.54], [6.01, 0.874, 8.531], [3.886, 4.633, 10.753], [5.057, 2.26, 6.189], [9.622, 5.495, 6.568], [9.61, 1.823, 11.214], [7.534, 2.356, 13.154], [3.342, 8.028, 7.816], [1.396, 0.926, 5.461], [5.08, 5.308, 6.756], [2.975, 9.407, 11.332], [0.302, 5.316, 12.264], [7.493, 1.018, 7.852], [1.527, 8.885, 10.81], [2.968, 2.662, 12.248], [1.676, 6.366, 6.355], [2.542, 6.589, 9.829], [8.492, 1.418, 15.861], [10.03, 2.667, 9.882], [4.261, 6.503, 5.958], [5.209, 6.977, 10.137], [6.467, 9.261, 11.228], [0.707, 5.04, 6.705], [7.05, 0.269, 11.23], [0.707, 1.94, 7.733], [10.376, 5.023, 13.743], [5.08, 1.998, 7.802], [6.748, 1.009, 12.645], [9.01, 3.801, 22.916], [5.383, 9.241, 20.798], [2.125, 9.271, 20.712], [3.758, 1.214, 24.021], [7.258, 1.215, 24.023], [0.336, 8.044, 15.323], [5.507, 5.163, 24.396], [1.721, 7.896, 18.7], [2.152, 4.01, 20.791], [1.859, 6.585, 20.419], [8.247, 5.205, 15.75], [6.064, 1.66, 18.111], [0.254, 7.937, 22.64], [9.011, 2.358, 24.445], [3.758, 7.936, 22.636], [5.034, 1.275, 20.289], [7.058, 3.668, 18.528], [3.762, 5.215, 22.437], [3.694, 7.42, 19.038], [6.235, -0.349, 18.382], [7.252, 7.935, 22.638], [9.002, 9.049, 22.923], [7.256, 5.216, 22.437], [9.003, -0.085, 24.395], [3.67, 4.734, 18.773], [0.377, 5.224, 20.205], [5.506, 9.053, 22.926], [7.262, 2.686, 22.629], [2.007, 2.356, 24.439], [0.378, -0.112, 20.349], [5.315, 3.994, 20.759], [6.898, 5.229, 17.023], [8.98, 3.99, 20.676], [0.258, 5.217, 22.436], [5.51, 3.803, 22.914], [5.507, -0.082, 24.402], [0.255, 6.46, 24.026], [9.036, -0.696, 20.935], [3.756, 6.461, 24.026], [2.481, 1.22, 20.25], [9.002, 7.604, 24.45], [-0.043, 8.864, 19.138], [9.218, 2.766, 18.78], [1.791, 9.375, 17.116], [7.124, 4.99, 20.267], [0.256, 1.213, 24.019], [2.006, 5.161, 24.392], [3.76, 2.685, 22.627], [2.006, -0.086, 24.392], [0.254, -0.034, 22.436], [9.322, 6.717, 20.592], [7.201, -0.25, 20.299], [7.253, 6.46, 24.027], [-0.015, 1.338, 19.163], [3.721, 5.424, 16.714], [2.006, 9.048, 22.92], [5.533, 8.189, 18.748], [3.782, 5.875, 20.38], [9.097, -0.1, 15.972], [8.031, 5.918, 18.681], [5.32, 4.266, 16.337], [3.85, -0.656, 18.842], [3.764, -0.034, 22.438], [2.006, 7.604, 24.448], [3.686, 2.859, 19.855], [7.697, 1.465, 19.475], [7.254, -0.034, 22.439], [0.258, 2.686, 22.625], [5.503, 7.607, 24.454], [2.01, 3.8, 22.914], [9.006, 5.163, 24.394], [5.509, 2.36, 24.44], [2.483, 4.113, 16.113], [3.744, -0.059, 20.358], [7.76, 7.16, 10.869], [5.773, 6.521, 20.165], [8.81, 7.835, 17.156], [7.607, 8.378, 19.418], [4.404, 7.721, 13.877], [1.758, 1.639, 16.691], [9.202, 8.637, 15.705], [5.4, 8.632, 14.695], [0.166, 5.174, 16.087], [4.267, 3.567, 14.152], [8.545, 1.903, 14.351], [0.239, 4.008, 18.636], [2.211, 6.956, 16.798], [7.868, 5.676, 13.418], [9.439, 2.375, 16.801], [2.844, 8.51, 14.656], [4.115, 2.175, 18.038], [0.196, 6.519, 18.491], [9.068, 7.428, 19.043], [5.684, 6.863, 17.286]]}, "run_times": ["melt and quench of 2 cells with the learned potential PET-MAD, 64 runs (166 atoms): 2,007 to 5,670 s each on 4 vCPUs (AMD EPYC, Intel Xeon).", "r²SCAN relaxation, 128 runs (166 atoms): 115 to 1,144 s each on 16 vCPUs (AMD EPYC, Intel Xeon).", "HSE06 single point, 4 runs (166 atoms): 723 to 1,045 s each on 16 vCPUs (AMD EPYC, Intel Xeon)."]}